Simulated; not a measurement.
{"formula": "WO(P2O7)", "space_group": "Pnma", "property": "Bader charges", "method": {"name": "r²SCAN+rVV10, with Bader's analysis of the density", "program": "our DFT code", "known_error": "In our tests on over 100 crystals, our DFT code's and VASP's mean charges of an element differed by 0.01 e in the median, and by about 0.3 e at most, in perchlorates, where our DFT code's match a calculation with all the electrons."}, "notes": ["Sites are numbered by element in the order of the structure's list, and are given only where an element's atoms differ by 0.05 e or more.", "A Bader charge is not an oxidation state: in a salt it's usually smaller, and in an alloy it also counts how the atoms share the space.", "Our own script averages the atoms' charges, and gives any maximum of the density on a bond between two like atoms of a non-metal or metalloid to those atoms.", "The values leave out spin–orbit coupling.", "The remaining notes are on the crystal's structure and ground state.", "A real form can lie above another if it is made at high pressure or temperature. DFT can also misrank two forms, as r²SCAN puts rutile above anatase, and hcp Co above bcc.", "The gap in r²SCAN+rVV10 is typically 20 to 30% too narrow, by our tests."], "values": {"mean_charges_e": {"W": 3.2, "P": 3.91, "O": -1.38}, "charges_of_unlike_sites_e": {"P1": 3.94, "P2": 3.87, "O1": -1.49, "O2": -0.77, "O3": -1.52, "O4": -1.6, "O5": -1.39, "O6": -1.44}, "mean_basin_volumes_Å3": {"W": 8.9, "P": 2.8, "O": 15.2}}, "structure": {"cell": {"a": 16.354, "b": 5.164, "c": 6.64}, "sites": [["W", "4c", 0.1254, 0.25, 0.1158], ["P", "4c", 0.3333, 0.25, 0.2854], ["P", "4c", 0.4254, 0.25, 0.9001], ["O", "4c", 0.0131, 0.25, 0.6371], ["O", "4c", 0.0243, 0.25, 0.0697], ["O", "4c", 0.2546, 0.25, 0.173], ["O", "4c", 0.4065, 0.25, 0.134], ["O", "8d", 0.1248, 0.5143, 0.318], ["O", "8d", 0.1556, 0.5104, 0.9171]], "relaxed_in": "r²SCAN+rVV10", "starting_structure": "a calculated one from the Materials Project"}, "ground_state": {"method": "r²SCAN+rVV10", "program": "our DFT code", "energy_above_hull_meV_per_atom": 14, "magnetic_order": "none"}, "notes_on_the_results": {"notes": ["The basins leave out 3% of the cell, where the density is under 0.001 electrons per bohr³.", "The remaining notes are on the crystal's structure and ground state.", "The crystal lies 14 meV per atom above another structure of this formula, one from the Materials Project in space group C2/m."]}, "run_times": {"this_property": ["Our DFT code, r²SCAN+rVV10 single point with Bader charges (44 atoms, 72 k-points): 33 s on 16 vCPUs (AMD EPYC)."]}}